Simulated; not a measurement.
{"formula": "BaCoSbO5", "space_group": "C2/c", "property": "band gap and magnetic moments under pressure", "method": {"name": "r²SCAN+U (U = 2.3 eV on Co), from cells of slightly less and more volume with the shape and atoms relaxed, at 0 K", "program": "dft", "known_error": "In our tests of r²SCAN on nine mostly stiff crystals without moments, the gap's dE/d ln V was on average 1.0 eV from the measured one and its dE/dP 7 meV per GPa, though a soft crystal's error per GPa can be many times that, and those tests say nothing of a magnet's slopes."}, "notes": ["The slopes leave out spin–orbit coupling, which can change them.", "The remaining notes are on the crystal's structure and ground state.", "In our tests on oxides, the gap in r²SCAN with a U missed measured ones by 0.5 eV on average, and was about as often too wide as too narrow.", "r²SCAN+U can choose the wrong magnetic order, or give one to a crystal that really has none."], "caution": "Some of these results are doubtful; see the notes after them.", "structure": {"cell": {"a": 6.879, "b": 9.625, "c": 7.419, "beta": 111.55}, "sites": [["Ba", "4e", 0, 0.3358, 0.25], ["Co", "4e", 0, 0.6866, 0.25], ["Sb", "4a", 0, 0, 0], ["O", "4e", 0, 0.0643, 0.25], ["O", "8f", 0.088, 0.1909, 0.5964], ["O", "8f", 0.1975, 0.4331, 0.9192]], "relaxed_in": "r²SCAN+U (U = 2.3 eV on Co)", "starting_structure": "a calculated one from the Alexandria database"}, "values": {"gap_slope_with_pressure_meV_per_GPa": 15.1, "gap_slope_with_log_volume_eV": -1.58, "least_direct_gap_slope_with_log_volume_eV": -1.54, "log_moment_slope_with_log_volume": 0.04, "hydrostatic_bulk_modulus_GPa": 105}, "ground_state": {"method": "r²SCAN+U", "program": "dft", "energy_above_hull_meV_per_atom": 75, "band_gap_eV": 1.54, "band_gap_with_spin_orbit_eV": 1.54, "magnetic_order": "antiferromagnetic"}, "notes_on_the_results": {"notes": ["With 2% less and more volume (steps of 0.02 in ln V), and the shape and atoms relaxed, in the same magnetic order, the pressure changes by +2.18 and −2.02 GPa, which is a bulk modulus of 105 GPa. Each 1% of volume changes a by 0.66%, b by 0.17% and c by 0.39%, and the angles too.", "The r²SCAN+U gap changes by +29 meV when squeezed and by −35 meV when stretched, so dE/d ln V is −1.58 eV and dE/dP is 15.1 meV per GPa.", "The least direct gap changes by +27 meV when squeezed and by −34 meV when stretched, so its dE/d ln V is −1.54 eV and its dE/dP is 14.7 meV per GPa.", "The integral of the spin density's size, which is 0.50 μB per atom, changes by −0.08% when squeezed and by +0.08% when stretched, so d ln m/d ln V is 0.04.", "A small strain leads to a lower energy, so the structure may be unstable, and these results are for it with its symmetry kept."]}, "run_times": {"this_property": ["r²SCAN+U relaxation in a fixed cell, 7 runs (32 atoms, 90 k-points, spin-polarised): from 50 s (3 steps) to 97 s (6 steps) on 16 vCPUs (AMD EPYC), summing to 8.5 min.", "r²SCAN+U single point with band energies, 3 runs (32 atoms, 90 k-points, spin-polarised): from 40 s (bands at 28 k-points) to 43 s (bands at 38 k-points) on 16 vCPUs (AMD EPYC), summing to 2.1 min.", "Together these used 2.8 vCPU-hours."]}}